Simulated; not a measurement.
{"formula": "Cs2KTaPo4", "space_group": "I-42m", "property": "Bader charges", "method": {"name": "r²SCAN+rVV10, with Bader's analysis of the density", "program": "our DFT code", "known_error": "In our tests on over 100 crystals, our DFT code's and VASP's mean charges of an element differed by 0.01 e in the median, and by about 0.3 e at most, in perchlorates, where our DFT code's match a calculation with all the electrons."}, "notes": ["A Bader charge is not an oxidation state: in a salt it's usually smaller, and in an alloy it also counts how the atoms share the space.", "Our own script averages the atoms' charges, and gives any maximum of the density on a bond between two like atoms of a non-metal or metalloid to those atoms.", "The values leave out spin–orbit coupling.", "The remaining notes are on the crystal's structure and ground state.", "One compound that might be among its lowest competing phases, Ta₂₁Po₁₃ (structure by analogy, space group P6mm, with 136 atoms in its primitive cell), went uncalculated, so the energy above the hull may be too low.", "Nearly all the compounds of Po from which the hull is built are copies of like elements' compounds, so a missing competing phase is likelier than usual.", "Without spin–orbit coupling, the gap in r²SCAN+rVV10 of a compound of Pb, Bi or Po can be far wider than the real one, as it is in PbTe and Bi₂Te₃.", "With spin–orbit coupling a gap in r²SCAN+rVV10 is usually too narrow, so it needn't be nearer the real one than the gap without."], "structure": {"cell": {"a": 9.271, "c": 8.53}, "sites": [["Cs", "4c", 0, 0.5, 0], ["K", "2a", 0, 0, 0], ["Ta", "2b", 0, 0, 0.5], ["Po", "8i", 0.1688, 0.1688, 0.3166]], "relaxed_in": "r²SCAN+rVV10", "starting_structure": "a guess, made by putting other elements into another crystal's structure, with its cell estimated from like compounds, by learned potentials and a fit to DFT's volumes"}, "values": {"mean_charges_e": {"Cs": 0.74, "K": 0.8, "Ta": 1.31, "Po": -0.9}, "mean_basin_volumes_Å3": {"Cs": 40.8, "K": 25.2, "Ta": 21.0, "Po": 59.7}}, "ground_state": {"method": "r²SCAN+rVV10", "program": "our DFT code", "energy_above_hull_meV_per_atom": 20, "magnetic_order": "none"}, "run_times": {"this_property": ["Our DFT code, r²SCAN+rVV10 single point with Bader charges (8 atoms, 5×5×5 k-mesh): 34 s on 4 vCPUs (Intel Xeon)."]}}